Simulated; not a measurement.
{"formula": "Sr3NiScO6", "space_group": "C2/c", "property": "orbital make-up of the electronic states", "method": {"name": "r²SCAN+U (U = 2.4 eV on Ni), with Löwdin's projections of the states", "program": "our DFT code", "known_error": "In our tests on eleven compounds of Cr to Ni, VASP's U, which acts on other orbitals than our DFT code's, gave the d states 1 to 9 points more of the valence edge, in one made the lowest empty state another band's, and moved the d states' centre up by up to 0.4 eV and the anion's p down by up to 0.6 in the five where those were compared, while another choice of orbitals often changes a share by 10 to 60% of itself."}, "notes": ["Our DFT code projects the states on free atoms' orbitals, made orthogonal by Löwdin's method, and our own script averages over energy, so counts and shares are approximate.", "A shell's centre is the mean energy of the middle 80% of its filled states, over all its element's atoms, and its marks are the means around their 10% and 90% points. Its count includes its share of the bonds, so a formally empty shell has one too.", "What a shell has below the lowest energy that is counted, as in the 2s bands of N, O and F, is left out, so its count can be short.", "Energies are from the valence-band top, and states are counted down to −12 eV. A shell may have gaps between its marks, so its centre is a mean and needn't be a level. Weight in a distant band can pull a mark far out, and the centre too.", "The U lowers the filled states of the shell that it acts on and raises the empty ones, so these figures depend on its size.", "The shares of the highest filled and the lowest empty state are means over any states that are degenerate with them. Those within 0.3 eV can differ, since a flatter band nearby can outweigh that state.", "The rest of the states lies in shells that aren't named, such as most elements' outer s, or in no orbital, as between the atoms. Most metals' empty p shells aren't projected on, so their neighbours' counts and shares take in part of that weight.", "The empty d shell of Sr is projected on for the shares, and not for the counts.", "The d shells of Sr and Sc are wide enough to take in part of the neighbours' states, so their weight in the filled states can be too high.", "The remaining notes are on the crystal's structure and ground state.", "In our tests on oxides, the gap in r²SCAN with a U missed measured ones by 0.5 eV on average, and was about as often too wide as too narrow.", "r²SCAN+U can choose the wrong magnetic order, or give one to a crystal that really has none.", "With a U, an order of the d orbitals can distort a crystal far more than it really does."], "caution": "The crystal's structure or ground state is in some doubt; see the notes after the results.", "structure": {"cell": {"a": 8.934, "b": 9.641, "c": 6.787, "beta": 93.99}, "sites": [["Sr", "4e", 0, 0.1191, 0.25], ["Sr", "8f", 0.1866, 0.4333, 0.3795], ["Ni", "4c", 0.25, 0.25, 0], ["Sc", "4e", 0, 0.7458, 0.25], ["O", "8f", 0.0664, 0.3449, 0.0383], ["O", "8f", 0.1221, 0.0943, 0.9078], ["O", "8f", 0.2169, 0.3211, 0.7037]], "relaxed_in": "r²SCAN+U (U = 2.4 eV on Ni)", "starting_structure": "a calculated one from the Materials Project"}, "values": {"filled_shells": {"Ni 3d": {"electrons_per_atom": 8.1, "centre_eV": -3.59, "lower_mark_eV": -5.1, "upper_mark_eV": -1.3}, "Sc 3d": {"electrons_per_atom": 1.3, "centre_eV": -2.77, "lower_mark_eV": -4.6, "upper_mark_eV": -1.6}, "O 2p": {"electrons_per_atom": 5.2, "centre_eV": -2.36, "lower_mark_eV": -4.3, "upper_mark_eV": -1.1}}, "shares_within_0.3_eV_of_the_valence_band_top_percent": {"O 2p": 71, "Ni 3d": 22, "Sr 4d": 3, "the rest": 3}, "shares_within_0.3_eV_of_the_conduction_band_bottom_percent": {"O 2p": 54, "Ni 3d": 37, "Sr 4d": 4, "the rest": 4}, "shares_of_the_highest_filled_state_percent": {"O 2p": 74, "Ni 3d": 21, "Sr 4d": 2, "the rest": 3}, "shares_of_the_lowest_empty_state_percent": {"O 2p": 50, "Ni 3d": 39, "Sr 4d": 6, "the rest": 5}, "other_spins_edge_below_the_valence_band_top_eV": 0.81, "other_spins_edge_above_the_conduction_band_bottom_eV": 1.54, "top_and_bottom_have_opposite_spins": false}, "ground_state": {"method": "r²SCAN+U", "program": "our DFT code", "energy_above_hull_meV_per_atom": 0, "magnetic_order": "ferromagnetic"}, "notes_on_the_results": {"notes": ["The remaining notes are on the crystal's structure and ground state.", "The crystal's relaxation began in space group R-3c with 22 atoms in the primitive cell, and didn't keep that symmetry.", "The electrons with a U may settle in several states, and this is the lowest that a search found in this cell."]}, "run_times": {"this_property": ["Our DFT code, r²SCAN+U single point with density of states, 2 runs (44 atoms, 60 k-points, 336-point k-mesh for the density of states, spin-polarised): 6.3 to 6.8 min each on 16 vCPUs (AMD EPYC).", "Of these, the runs added for the analysis of the shells (methods run: r²SCAN+U) used 1.7 vCPU-hours.", "Of these, the runs added for the analysis of the band edges (methods run: r²SCAN+U) used 1.8 vCPU-hours.", "A calculation may also rest on runs that weren't added for it."]}}